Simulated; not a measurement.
{"formula": "AgIn2SbO6", "space_group": "R3", "property": "electric field gradients and quadrupole couplings", "method": {"name": "r²SCAN", "program": "dft", "known_error": "In our tests on 74 crystals, 83 quadrupole couplings of various elements lay typically 10% from the measured ones, and within 25% four times in five, though small ones can be far off."}, "notes": ["The gradients are for atoms at rest. Vzz is the tensor's principal value of largest size. A coupling is the size of eQVzz/h, for the isotope's tabulated quadrupole moment Q (Stone, IAEA, INDC(NDS)-0833, 2021). A site's number counts its element's sites in the structure's order.", "Spin–orbit coupling is left out, which can move the gradients at and beside In and Sb. In our tests it moved some heavy elements' by next to nothing, and Bi's in Bi₂Se₃ by over half.", "The remaining notes are on the crystal's structure and ground state.", "r²SCAN puts Cu's and Ag's filled d levels too high, so such a compound's gap is typically 0.8 to 1.5 eV too narrow, and can close."], "caution": "Some of these results are doubtful; see the notes after them.", "values": {"sites": {"Ag": {"Vzz_1e21_V_per_m2": 13.2, "asymmetry": 0.0}, "In1": {"Vzz_1e21_V_per_m2": 6.26, "asymmetry": 0.0, "isotope": "115In", "quadrupole_coupling_size_MHz": 117, "highest_NQR_line_MHz": 19.5}, "In2": {"Vzz_1e21_V_per_m2": -0.33, "asymmetry": 0.0, "isotope": "115In", "quadrupole_coupling_size_MHz": 6.08, "highest_NQR_line_MHz": 1.01}, "Sb": {"Vzz_1e21_V_per_m2": 1.65, "asymmetry": 0.0, "Vzz_axis": "along c", "isotope": "121Sb", "quadrupole_coupling_size_MHz": 21.6, "highest_NQR_line_MHz": 6.48}, "O1": {"Vzz_1e21_V_per_m2": -9.07, "asymmetry": 0.9, "isotope": "17O", "quadrupole_coupling_size_MHz": 5.61, "highest_NQR_line_MHz": 1.51}, "O2": {"Vzz_1e21_V_per_m2": -6.13, "asymmetry": 0.46, "isotope": "17O", "quadrupole_coupling_size_MHz": 3.8, "highest_NQR_line_MHz": 1.1}}}, "structure": {"cell": {"a": 5.526, "c": 14.791}, "sites": [["Ag", "3a", 0, 0, 0], ["In", "3a", 0, 0, 0.2295], ["In", "3a", 0, 0, 0.7444], ["Sb", "3a", 0, 0, 0.5409], ["O", "9b", 0.0205, 0.346, 0.1433], ["O", "9b", 0.0845, 0.7122, 0.2973]], "relaxed_in": "r²SCAN", "starting_structure": "a calculated one from the Alexandria database"}, "ground_state": {"method": "r²SCAN", "program": "dft", "energy_above_hull_meV_per_atom": 66, "magnetic_order": "none"}, "notes_on_the_results": {"notes": ["By Löwdin's projections, Sb's p orbital along the axis of Vzz holds 0.58 electrons, and the two across it 0.59 each on average. These counts move charge from anions to cations, so they compare only between sites with like neighbours, and to about 0.03 electron. In our tests an imbalance of under 0.2 electron followed the gradient poorly.", "Where the asymmetry is near 1, Vzz's sign and axis say little."]}, "run_times": {"this_property": ["r²SCAN single point with electric field gradients (10 atoms, 7×7×7 k-mesh): 13 s on 4 vCPUs (AMD EPYC).", "r²SCAN single point (10 atoms, 7×7×7 k-mesh): 19 s on 4 vCPUs (AMD EPYC).", "Together these used 2.1 vCPU-minutes."]}}